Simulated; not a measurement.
{"formula": "Ag2PdF6", "space_group": "P4_2/mnm", "property": "relaxed structure and formation energy", "method": {"name": "r²SCAN", "program": "dft", "known_error": "On oxides and halides in our tests, it missed measured formation enthalpies by 0.07 eV per atom and volumes by 1% on average. Its competing phases and elements may have used one too. Put on one zero, their energies agreed within 0.13 meV per atom in nine of ten, but about one magnetic run in fifty ended in another state."}, "notes": ["A learned potential took the relaxation's first steps, and DFT finished it. No distortion of lower symmetry was looked for, except any that an order of spins or orbitals brings, so the crystal may be unstable against one.", "The hull is built from a list of measured and predicted phases of these elements, in the same method. Most of those were relaxed by a learned potential and then loosely by DFT, which in a few left the potential's cell as it was.", "In our tests the cohesive energies of 22 transition metals missed by 0.4 eV per atom on average, and a compound carries its elements' errors in proportion.", "A label such as F1 counts that element's sites, in the structure's order.", "The formation energy is relative to fcc Ag, fcc Pd (ferromagnetic in r²SCAN, unlike the real metal; the moments lower that metal by about 10 meV per Pd atom) and F₂ molecules.", "r²SCAN puts Cu's and Ag's filled d levels too high, so such a compound's gap is typically 1 to 2 eV too narrow, and can close."], "structure": {"cell": {"a": 5.101, "c": 10.359}, "sites": [["Ag", "4e", 0, 0, 0.3374], ["Pd", "2a", 0, 0, 0], ["F", "4f", 0.2701, 0.2701, 0], ["F", "8j", 0.3173, 0.3173, 0.3606]], "relaxed_in": "r²SCAN", "before_relaxation": {"source": "a calculated one from the Open Quantum Materials Database", "space_group": "P4_2/mnm", "cell": {"a": 4.975, "c": 10.341}, "sites": [["Ag", "4e", 0, 0, 0.334], ["Pd", "2a", 0, 0, 0], ["F", "4f", 0.2803, 0.2803, 0], ["F", "8j", 0.3132, 0.3132, 0.3552]]}}, "values": {"formation_energy_eV_per_atom": -1.435, "energy_above_hull_meV_per_atom": 0, "cohesive_energy_eV_per_atom": 3.11, "band_gap_eV": 1.01, "gap_is_direct": false, "least_direct_gap_eV": 1.14, "density_g_per_cm3": 5.37, "volume_Å3_per_atom": 14.97, "magnetic_order": "none", "dimensions_of_bonding": 3, "is_polar": false, "nearest_neighbours_Å": {"Pd–F": 1.95, "Ag–F": 2.3}, "neighbours": {"Ag": "6 F (2 at 2.30, 2 at 2.36 and 2 at 2.44 Å) [AgF₆ octahedron, angles 65 to 103°]", "Pd": "6 F (2 at 1.95 and 4 at 1.96 Å) [PdF₆ octahedron, angles 85 to 95°]", "F1": "1 Pd at 1.95 Å and 2 Ag at 2.36 Å", "F2": "1 Pd at 1.96 Å and 2 Ag at 2.30 and 2.44 Å"}, "shortest_distances_of_other_pairs_Å": {"Ag–Ag": 3.37, "Ag–Pd": 3.49}, "lowest_mixture_of_other_formulas": [{"formula": "Ag3PdF8", "space_group": "R-3m", "share_of_atoms": 0.667, "formation_energy_eV_per_atom": -1.413, "structure_is_by_analogy": true}, {"formula": "AgPdF4", "space_group": "P2_1/c", "share_of_atoms": 0.333, "formation_energy_eV_per_atom": -1.418, "structure_is_from": "Alexandria"}], "energy_above_that_mixture_meV_per_atom": -21}, "notes_on_the_results": {"notes": ["Through its 6 F, Ag shares edges with 1 Ag and 1 Pd, and corners with 4 Ag (Ag–F–Ag 117°) and 4 Pd. Through its 6 F, Pd shares edges with 2 Ag, and corners with 8 Ag.", "Another structure of this formula, one built by analogy with a form of Tl₂PdF₆, in space group P-31m, lies 1 meV per atom below the crystal, which counts as a tie, and its volume is about 5% smaller.", "The relaxed crystal is itself among the listed phases, one from OQMD.", "No lower state came from starting with parallel or opposed spins.", "The band gap is indirect, from a point near k = (0.37, 0, 0.05) to A. The least direct gap lies at A. Here k is in the reciprocal axes of the conventional cell."]}, "run_times": {"relaxation_and_ground_state": ["The learned potential PET-MAD, first guess at the structure, which DFT may not use (18 atoms): 14 s on 4 vCPUs (AMD EPYC).", "r²SCAN single point, 4 runs (18 atoms): from 7 s (32 k-points, light settings) to 19 s (75 k-points, spin-polarised) on 4 vCPUs (AMD EPYC), summing to 55 s.", "r²SCAN relaxation (18 atoms, 75 k-points, 6 steps): 10 s on 16 vCPUs (AMD EPYC).", "r²SCAN single point with band energies (18 atoms, 75 k-points, bands at 44 k-points): 10 s on 16 vCPUs (AMD EPYC).", "r²SCAN single point with band energies, 2 runs (18 atoms, 75 k-points): 12 s (bands at 11 k-points) and 15 s (bands at 21 k-points) on 4 vCPUs (AMD EPYC).", "Together these used 12 vCPU-minutes."]}}